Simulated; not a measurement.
{"layers_of": "PhEt", "formula": "C8H10", "series": "Only the coverage changes.", "abbreviations": {"PhEt": "ethylbenzene, C8H10"}, "face": "Mo(110)", "about": "Part of a network of reactions for the thermal atomic layer deposition of Mo on itself. The slab was cut from the crystal at rev-vdW-DF2's lattice (a = 3.149 Å), and is 6.7 Å thick, with its lowest 50% of atoms held. In rev-vdW-DF2's tests of this slab with Cl, CO and an adatom, a finer k-mesh than the energies' moved an energy of adsorption by up to 0.03 eV (1.5%), a wider cell (where the site was the same) by 0.02 eV (0.8%), and more held layers by 0.02 eV (0.9%), where the percentages are of those energies' mean size. ", "method": "Plane-wave PAW DFT in our DFT code. rev-vdW-DF2 made the structures and vibrations, from starts that learned potentials proposed, and r²SCAN+rVV10, optB88-vdW and RPBE are single points on those structures. optB88-vdW is close kin to rev-vdW-DF2, so their agreement shows little. RPBE has no dispersion, so it binds large fragments too weakly, to the slab and to each other. A star marks what is adsorbed. Energies are electronic, with no zero-point energy unless they say so. PET-MAD ran with D3 dispersion. The slab is Mo64, with its lowest 32 atoms held, in a cell of 1.12 nm² by 27.5 Å, with a dipole correction. Its k-mesh is 2×2 shifted for structures and 3×3 for energies, which are extrapolated from a Gaussian smearing of 0.2 eV. Each energy had a search for lower electronic states. rev-vdW-DF2's also tested for a magnet, and the other methods have spin only where it found one. Each layer is the lowest that was found with every copy whole and touching the slab, and with no atom of the slab over about 1.8 Å from its site. It has to repeat with the cell, so an order that doesn't fit is missed. Copies may not come within bonding distance, of about 1.25 single bonds, except by metal, Si or B atoms, or as bare P. Nothing here tests a layer against breaking up, or against a compound of the film. The cell holds only a few copies, and some counts can't pack evenly in it. So where the binding jumps, and by how much, depends on the cell as well as on the ligand. ", "known_errors": ["Against 9 binding energies of H, O and small molecules on Ru, Rh and Ir, derived from measurements, the mean absolute error was 0.33 eV (29% of the mean size) in rev-vdW-DF2, 0.49 (43%) in r²SCAN+rVV10, 0.33 (29%) in optB88-vdW and 0.29 (25%) in RPBE. In rev-vdW-DF2, all of them were too strong. RPBE's error is mostly that of NH₃ and two alkanes, which it binds too weakly or not at all. In rev-vdW-DF2, 7 differences between them of over 0.2 eV (0.61 on average) were 25% off, and 100% had the right sign. So rev-vdW-DF2 missed our pass mark (0.2 eV and 25%, with differences under 50% off and 85% right in sign). Trends between faces are barely tested. No measured case had a halogen, a precursor or a large ligand, or was on Mo or a compound.", "Against the 7 densest layers seen in vacuum on Ru and Rh, the mean absolute error was 0.10 of a layer (17% of the mean size) in rev-vdW-DF2, 0.14 (23%) in r²SCAN+rVV10, 0.10 (17%) in optB88-vdW and 0.08 (14%) in RPBE. Ours end where one more molecule binds by under 30 kT, partly at assumed temperatures, and Cl's and Br's were 56% and 31% too dense in rev-vdW-DF2, though slow sticking may limit the measured ones. Against 2 measured falls of binding with coverage on Ru, the mean absolute error was 0.18 eV (41% of the mean size) in rev-vdW-DF2, 0.15 (34%) in r²SCAN+rVV10, 0.18 (40%) in optB88-vdW and 0.07 (16%) in RPBE. So rev-vdW-DF2 met our pass mark (20% in the layers, and 0.2 eV and 50% in the falls). No measured case was of a large ligand, or on Mo or a compound.", "For 42 random fragments and faces, a search twice as long from another seed differed by 0.010 eV a copy on average over 216 counts (4% of their mean change with coverage), and 0.24 at worst, where no atom of the slab had moved by over 0.8 Å. Where one had, it was 0.037 eV a copy on average over 69 counts (11% of their mean change with coverage), and 0.23 at worst.", "In 54 random cases with no spin in the narrower cells, VASP's r²SCAN+rVV10 gave the changes in a copy's mean energy with coverage within 0.011 eV of this program's on average (2.4% of their mean size), and 0.05 eV at worst."], "search": "At each count the learned potential PET-MAD began 48 to 96 relaxations, of ordered and random arrangements and of changes to the lowest. Another learned potential also ranked the lowest, with short anneals. DFT relaxed up to 5 of each count, and a lower one may exist.", "reaction": "PhEt(g) → PhEt*", "how_to_read": "A further copy's energy is the mean for those added since the row before. Structures have z from the clean slab's highest atom, and leave out H. Distances between copies leave out H.", "clean_face_in_rev-vdW-DF2": {"sides_Å": [[10.91, 0.0], [-3.64, 10.28]], "repeats_of_its_smallest_cell": 16, "work_function_eV": 4.84, "highest_atoms_Å": "Mo 0.00 0.00 -2.14; Mo -0.91 2.57 -2.14; Mo -1.82 5.14 -2.14; Mo -2.73 7.71 -2.14; Mo 2.73 0.00 -2.14; Mo 1.82 2.57 -2.14; Mo 0.91 5.14 -2.14; Mo 0.00 7.71 -2.14; Mo 5.45 0.00 -2.14; Mo 4.54 2.57 -2.14; Mo 3.64 5.14 -2.14; Mo 2.73 7.71 -2.14; Mo 8.18 0.00 -2.14; Mo 7.27 2.57 -2.14; Mo 6.36 5.14 -2.14; Mo 5.45 7.71 -2.14; Mo 0.91 1.28 0.00; Mo 0.00 3.86 0.00; Mo -0.91 6.43 0.00; Mo -1.82 9.00 0.00; Mo 3.64 1.29 0.00; Mo 2.73 3.86 0.00; Mo 1.82 6.43 0.00; Mo 0.91 9.00 0.00; Mo 6.36 1.29 0.00; Mo 5.45 3.86 0.00; Mo 4.54 6.43 0.00; Mo 3.64 9.00 0.00; Mo 9.09 1.29 0.00; Mo 8.18 3.86 0.00; Mo 7.27 6.43 0.00; Mo 6.36 9.00 0.00"}, "layers": [{"copies": 1, "per_nm²": 0.9, "each_further_copy_eV": {"rev-vdW-DF2": -2.65, "r²SCAN+rVV10": -2.95, "optB88-vdW": -2.48, "RPBE": -0.81, "range": "2.14 eV, 96% of their mean size (0.47 eV without RPBE)", "signs": "agree"}, "in_rev-vdW-DF2": {"copies_by_their_bonds": {"C to 1 Mo (×3); C to 2 Mo (×2); C to 3 Mo": 1}, "bonds_to_the_slab_Å": {"C–Mo": "2.20 to 2.66"}, "mean_bader_charge_e": -0.95, "work_function_eV": 4.02, "largest_move_of_a_slab_atom_Å": 0.15, "structure_Å": "C 2.23 12.53 4.55; C 2.51 12.76 3.05; C 2.47 11.48 2.25; C 1.18 10.83 1.98; C 1.00 9.40 2.26; C 2.17 8.58 2.29; C 3.50 9.16 2.32; C 3.62 10.61 2.21"}}, {"copies": 2, "per_nm²": 1.8, "each_further_copy_eV": {"rev-vdW-DF2": -2.47, "r²SCAN+rVV10": -2.76, "optB88-vdW": -2.32, "RPBE": -0.46, "range": "2.30 eV, 115% of their mean size (0.44 eV without RPBE)", "signs": "agree"}, "mean_of_all_copies_eV": {"rev-vdW-DF2": -2.56, "r²SCAN+rVV10": -2.85, "optB88-vdW": -2.4, "RPBE": -0.63}, "in_rev-vdW-DF2": {"copies_by_their_bonds": {"C to 1 Mo (×3); C to 2 Mo (×2); C to 3 Mo": 2}, "bonds_to_the_slab_Å": {"C–Mo": "2.17 to 2.63"}, "to_the_nearest_other_copy_Å": "3.78", "mean_bader_charge_e": -1.06, "work_function_eV": 3.66, "largest_move_of_a_slab_atom_Å": 0.15, "structure_Å": "C 0.60 3.45 4.70; C 0.89 3.24 3.21; C -0.12 3.95 2.31; C -0.04 5.41 2.21; C -1.20 6.25 2.26; C -2.49 5.62 2.01; C -2.65 4.19 2.26; C -1.47 3.38 2.22; C 4.23 8.58 4.70; C 4.52 8.38 3.20; C 3.52 9.09 2.31; C 2.17 8.52 2.22; C 0.98 9.33 2.26; C 1.14 10.76 2.01; C 2.44 11.39 2.26; C 3.60 10.55 2.21"}}, {"copies": 3, "per_nm²": 2.7, "each_further_copy_eV": {"rev-vdW-DF2": -1.15, "r²SCAN+rVV10": -1.48, "optB88-vdW": -0.99, "RPBE": 1.7, "range": "3.18 eV, 239% of their mean size (0.49 eV without RPBE)", "signs": "differ, but only by RPBE's"}, "mean_of_all_copies_eV": {"rev-vdW-DF2": -2.09, "r²SCAN+rVV10": -2.4, "optB88-vdW": -1.93, "RPBE": 0.15}, "in_rev-vdW-DF2": {"copies_by_their_bonds": {"C to 1 Mo (×2); C to 2 Mo (×4)": 1, "C to 1 Mo (×4); C to 2 Mo (×2)": 1, "C to 1 Mo (×2); C to 2 Mo (×3); C to 3 Mo": 1}, "bonds_to_the_slab_Å": {"C–Mo": "2.15 to 2.69"}, "to_the_nearest_other_copy_Å": "3.06 to 3.20", "mean_bader_charge_e": -1.16, "work_function_eV": 3.27, "largest_move_of_a_slab_atom_Å": 0.2, "structure_Å": "C 4.70 3.04 4.62; C 4.66 2.70 3.12; C 5.37 3.72 2.28; C 6.80 3.66 2.12; C 7.63 4.86 2.17; C 6.99 6.16 2.34; C 5.56 6.22 2.13; C 4.76 5.00 2.07; C -0.18 3.33 4.31; C 0.19 3.17 2.83; C -0.14 1.81 2.27; C -1.55 1.44 2.29; C -1.91 0.05 2.29; C -0.92 -0.98 2.36; C 0.47 -0.60 2.17; C 0.86 0.81 2.30; C 1.56 7.01 4.84; C 2.25 6.32 3.66; C 1.74 6.81 2.31; C 0.28 6.56 2.05; C -0.71 7.67 2.12; C -0.18 9.03 2.20; C 1.22 9.28 2.24; C 2.14 8.20 1.94"}}, {"copies": 4, "per_nm²": 3.6, "each_further_copy_eV": {"rev-vdW-DF2": 1.89, "r²SCAN+rVV10": 1.71, "optB88-vdW": 1.96, "RPBE": 4.55, "range": "2.84 eV, 112% of their mean size (0.25 eV without RPBE)", "signs": "agree"}, "mean_of_all_copies_eV": {"rev-vdW-DF2": -1.09, "r²SCAN+rVV10": -1.37, "optB88-vdW": -0.96, "RPBE": 1.25}, "in_rev-vdW-DF2": {"copies_by_their_bonds": {"C to 1 Mo (×3); C to 2 Mo; C to 3 Mo": 1, "C to 1 Mo (×2); C to 2 Mo; C to 3 Mo": 1, "C to 1 Mo (×3); C to 2 Mo (×2); C to 3 Mo": 1, "C to 1 Mo (×3); C to 2 Mo; C to 3 Mo; H to 1 Mo": 1}, "bonds_to_the_slab_Å": {"C–Mo": "2.08 to 2.66", "H–Mo": "2.09"}, "to_the_nearest_other_copy_Å": "2.99 to 3.01", "mean_bader_charge_e": -1.13, "work_function_eV": 3.23, "largest_move_of_a_slab_atom_Å": 0.19, "structure_Å": "C 7.46 2.34 5.43; C 7.96 1.55 4.21; C 7.26 2.03 2.97; C 6.06 1.47 2.56; C 5.07 2.25 1.82; C 5.18 3.71 2.07; C 6.55 4.20 2.04; C 7.65 3.31 2.42; C 1.18 0.97 5.55; C 2.31 1.16 4.51; C 1.80 1.88 3.27; C 0.76 1.32 2.42; C -0.25 2.25 1.90; C -0.09 3.67 2.20; C 1.35 4.08 2.22; C 2.14 3.18 3.08; C 4.75 7.25 4.84; C 4.73 6.17 3.74; C 4.83 6.77 2.33; C 3.72 7.70 2.13; C 3.90 9.12 2.21; C 5.23 9.65 2.09; C 6.34 8.78 2.17; C 6.11 7.37 1.88; C -1.59 7.17 5.29; C -2.39 6.99 3.99; C -1.57 7.47 2.82; C -1.57 8.84 2.43; C -0.30 9.48 2.03; C 0.89 8.68 2.12; C 0.64 7.27 1.77; C -0.55 6.64 2.36"}}], "denser_layers": "The search stopped once further copies bound over 3.5 eV more weakly than a lone one on PET-MAD. Beyond 3 in the cell further copies are unbound against PhEt(g) in every method, so those rows are forced packings. A real layer may saturate well before that.", "whether_the_methods_agree_on_further_copies": {"margin_eV": 0.05, "on_each_member's_sign": {"agree": 3, "disagree": 1}, "on_each_pair's_order": {"agree": 6, "disagree": 0}}, "run_times": ["a search for a fragment's layers with the learned potential PET-MAD (154 atoms): 1,679 s on 16 vCPUs (AMD EPYC).", "anneals by molecular dynamics, and relaxations with a learned potential, and not DFT, 4 runs (82 to 136 atoms): 96 to 142 s each on one shared H100.", "relaxations with a learned potential, and not DFT, 4 runs (82 to 136 atoms): 2 to 4 s each on one shared H100.", "rev-vdW-DF2 relaxation of a slab in our DFT code, 19 runs (64 to 136 atoms): 29 to 544 s each on 16 vCPUs (AMD EPYC).", "rev-vdW-DF2 single point on a slab in our DFT code, with a search for lower electronic states, 6 runs (64 to 136 atoms): 26 to 620 s each on 16 vCPUs (AMD EPYC).", "r²SCAN+rVV10 single point on a slab in our DFT code, with a search for lower electronic states, 5 runs (64 to 136 atoms): 130 to 280 s each on 16 vCPUs (AMD EPYC).", "optB88-vdW single point on a slab in our DFT code, with a search for lower electronic states, 5 runs (64 to 136 atoms): 55 to 107 s each on 16 vCPUs (AMD EPYC).", "RPBE single point on a slab in our DFT code, with a search for lower electronic states, 5 runs (64 to 136 atoms): 35 to 80 s each on 16 vCPUs (AMD EPYC)."]}